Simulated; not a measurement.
{"formula": "RbTl2MoBr6", "space_group": "P2_1/c", "property": "electric field gradients and quadrupole couplings", "method": {"name": "r²SCAN+U+rVV10 (U = 2.7 eV on Mo)", "program": "dft", "known_error": "In our tests on 74 crystals, none a known magnet or with a U, 83 quadrupole couplings lay typically 10% from the measured ones, but small ones can be far off, and in four salts with nearly degenerate d orbitals Fe's Mössbauer splittings were mostly 1.6 to 3 times too large."}, "notes": ["The gradients are for atoms at rest. Vzz is the tensor's principal value of largest size. A coupling is the size of eQVzz/h, for the isotope's tabulated quadrupole moment Q (Stone, IAEA, INDC(NDS)-0833, 2021). A site's number counts its element's sites in the structure's order.", "Spin–orbit coupling is left out, which can move the gradients at and beside Tl. In our tests it moved some heavy elements' by next to nothing, and Bi's in Bi₂Se₃ by over half.", "We haven't compared a gradient at Tl with measurement, so the known error doesn't cover it.", "The gradients are those of the magnetic state, whose order, uneven filling of the orbitals or slight distortion can give a site a gradient or an asymmetry that the structure's symmetry forbids. Where it makes a site's atoms differ, the largest is given. An NQR line leaves out the hyperfine field of that order, which would split it.", "The remaining notes are on the crystal's structure and ground state.", "r²SCAN+U+rVV10 can choose the wrong magnetic order, or give one to a crystal that really has none."], "caution": "The crystal's structure or ground state is in some doubt; see the notes after the results.", "structure": {"cell": {"a": 7.231, "b": 8.606, "c": 12.426, "beta": 120.09}, "sites": [["Rb", "2a", 0, 0, 0], ["Tl", "4e", 0.1971, 0.0885, 0.7446], ["Mo", "2d", 0.5, 0, 0.5], ["Br", "4e", 0.156, 0.1504, 0.4618], ["Br", "4e", 0.2824, 0.7608, 0.9174], ["Br", "4e", 0.4219, 0.0734, 0.2761]], "relaxed_in": "r²SCAN+U+rVV10 (U = 2.7 eV on Mo)", "starting_structure": "a calculated one from the Alexandria database"}, "values": {"sites": {"Rb": {"Vzz_1e21_V_per_m2": 3.1, "asymmetry": 0.57, "isotope": "87Rb", "quadrupole_coupling_size_MHz": 10.0, "highest_NQR_line_MHz": 5.27}, "Tl": {"Vzz_1e21_V_per_m2": 4.96, "asymmetry": 0.41}, "Mo": {"Vzz_1e21_V_per_m2": -0.56, "asymmetry": 0.39, "isotope": "95Mo", "quadrupole_coupling_size_MHz": 0.298, "highest_NQR_line_MHz": 0.087}, "Br1": {"Vzz_1e21_V_per_m2": 19.7, "asymmetry": 0.22, "Vzz_axis": "towards a neighbouring Mo", "isotope": "79Br", "quadrupole_coupling_size_MHz": 147, "highest_NQR_line_MHz": 74.0}, "Br2": {"Vzz_1e21_V_per_m2": 23.9, "asymmetry": 0.3, "Vzz_axis": "towards a neighbouring Mo", "isotope": "79Br", "quadrupole_coupling_size_MHz": 179, "highest_NQR_line_MHz": 90.7}, "Br3": {"Vzz_1e21_V_per_m2": 19.4, "asymmetry": 0.61, "Vzz_axis": "towards a neighbouring Mo", "isotope": "79Br", "quadrupole_coupling_size_MHz": 145, "highest_NQR_line_MHz": 76.7}}}, "ground_state": {"method": "r²SCAN+U+rVV10", "program": "dft", "energy_above_hull_meV_per_atom": 23, "magnetic_order": "ferromagnetic", "kind_of_order_is_decided_in_this_method": false}, "notes_on_the_results": {"notes": ["By Löwdin's projections, Br1's p orbital along the axis of Vzz holds 1.71 electrons, and the two across it 1.85 each on average; Br2's p orbital along the axis of Vzz holds 1.68 electrons, and the two across it 1.89 each on average; Br3's p orbital along the axis of Vzz holds 1.70 electrons, and the two across it 1.86 each on average. These counts move charge from anions to cations, so they compare only between sites with like neighbours, and to about 0.03 electron. In our tests such counts followed large changes of a gradient, but not always those of about 10%.", "The remaining notes are on the crystal's structure and ground state.", "The magnetic order is undecided, since the lowest states are too close to rank with confidence. The spins lie 7.2 Å or more apart and hardly couple, so they would be paramagnetic at all but the lowest temperatures.", "The gap depends on the order: in r²SCAN+U+rVV10 and on the same k-points, another state, with opposed spins and no net moment, has a gap that is 0.15 eV wider.", "The gap in r²SCAN+U+rVV10 may be too narrow, but a U on Mo or W can also open a gap in a crystal that is really a metal."]}, "run_times": {"this_property": ["r²SCAN+U+rVV10 single point with electric field gradients (20 atoms, 72 k-points, spin-polarised): 61 s on 16 vCPUs (Intel Xeon).", "r²SCAN+U+rVV10 single point (20 atoms, 72 k-points, spin-polarised): 1.8 min on 16 vCPUs (Intel Xeon).", "Together these used 45 vCPU-minutes."]}}